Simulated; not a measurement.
{"material": "amorphous B₄₈C₃₇H₁₅ at 2.484 g/cm³", "nominal_atomic_percent": {"B": 48.0, "C": 37.0, "H": 15.0}, "how_its_cells_were_made": "Learned potentials (NEPs) cooled 6 melts of about 113 atoms (starting temperature 3400 to 3800 K) at 120 to 510 K/ps, at the stated density. Of several coolings of each, the amorphous one of lowest energy was annealed by the learned potential PET-MAD. The amorphous ones were 6 from NEP89. VASP, in r²SCAN+rVV10 without spin, then relaxed each glass's atoms at 0 K. Springs hindered gas molecules from forming while it was hot. The density is an input. So fast a quench leaves far more dangling bonds than a real film has, and the composition may really crystallise or unmix.", "cell": "Number 4 of 6. One cell's values scatter about the glass's.", "atoms_in_the_cell": {"B": 55, "C": 43, "H": 17}, "structure": {"method": "A learned potential's quench, last relaxed in r²SCAN+rVV10 by our DFT code.", "cubic_cell_side_angstrom": 9.102, "positions_angstrom": {"B": [[1.97, 8.57, 4.85], [8.51, 0.6, 3.27], [3.33, 6.92, 3.9], [3.67, 0.29, 1.9], [4.49, 1.3, 5.93], [3.99, 5.12, 1.93], [6.08, 9.06, 8.93], [8.71, 2.13, 3.8], [4.65, 4.0, 4.48], [3.03, 2.15, 6.0], [5.95, 6.86, 3.27], [1.99, 6.54, 8.91], [5.8, 5.21, 4.99], [0.07, 6.73, 7.63], [4.65, 7.66, 1.85], [1.8, 3.93, 8.93], [3.37, 8.18, 0.76], [4.4, 0.38, 0.04], [2.51, 1.05, 4.61], [5.76, 1.35, 0.7], [5.22, 5.62, 7.21], [8.4, 1.6, 6.18], [2.22, 2.31, 0.28], [2.68, 0.09, 7.96], [8.55, 8.58, 8.03], [6.82, 5.08, 2.57], [6.77, 0.21, 4.26], [8.62, 4.57, 5.88], [4.15, 4.25, 8.03], [7.73, 7.3, 5.32], [6.28, 7.96, 1.24], [0.8, 9.06, 0.07], [5.55, 4.12, 1.34], [6.5, 5.33, 9.02], [2.85, 5.33, 0.7], [8.75, 3.6, 3.01], [4.96, 7.65, 0.14], [5.29, 2.22, 4.7], [4.29, 2.23, 7.36], [6.44, 1.62, 2.32], [1.34, 5.4, 3.77], [1.07, 3.57, 5.43], [5.87, 2.13, 6.51], [2.98, 8.34, 6.46], [2.19, 4.18, 1.65], [2.19, 1.47, 1.92], [3.87, 1.85, 1.01], [7.75, 7.28, 7.01], [5.18, 5.04, 3.16], [7.75, 5.59, 7.0], [8.44, 4.11, 7.59], [1.88, 0.6, 6.16], [6.05, 3.53, 5.46], [5.6, 3.77, 7.2], [8.44, 3.83, 0.7]], "C": [[0.98, 1.43, 0.79], [0.66, 5.56, 5.27], [4.4, 6.47, 2.83], [8.07, 2.04, 2.35], [2.69, 4.36, 7.45], [3.62, 8.78, 4.31], [2.58, 6.89, 6.23], [3.42, 1.49, 8.45], [4.4, 0.31, 3.25], [8.98, 6.75, 4.58], [6.46, 7.78, 4.53], [5.63, 1.08, 3.61], [2.51, 3.7, 6.07], [5.4, 7.78, 5.69], [7.26, 4.54, 5.01], [0.4, 6.06, 9.0], [0.18, 8.44, 2.85], [2.12, 2.02, 3.45], [1.89, 6.75, 3.31], [7.09, 1.32, 6.98], [4.43, 5.03, 0.32], [3.52, 6.11, 5.36], [5.28, 2.6, 1.32], [4.99, 6.29, 5.82], [6.86, 4.57, 7.74], [8.73, 2.25, 0.99], [5.17, 6.17, 8.69], [8.09, 1.11, 4.65], [1.08, 4.17, 2.81], [3.3, 4.6, 5.06], [2.21, 5.71, 7.51], [4.29, 8.81, 5.67], [6.77, 0.29, 1.3], [7.64, 4.42, 3.66], [1.25, 6.25, 6.51], [2.06, 8.15, 9.01], [1.01, 2.98, 3.92], [7.17, 0.3, 7.86], [7.11, 4.67, 1.12], [0.92, 7.72, 3.98], [0.31, 4.52, 8.86], [9.0, 3.08, 6.46], [0.47, 0.72, 6.79]], "H": [[7.82, 0.32, 1.09], [8.07, 1.84, 0.21], [0.94, 8.81, 2.16], [6.98, 6.47, 2.59], [7.15, 7.19, 0.99], [0.7, 2.95, 7.19], [3.0, 2.68, 3.37], [0.14, 8.75, 6.73], [8.73, 7.71, 2.26], [8.58, 6.3, 3.65], [4.46, 2.98, 3.77], [6.8, 7.27, 7.7], [1.9, 6.86, 2.23], [2.7, 4.56, 4.13], [9.01, 6.45, 0.79], [5.94, 8.06, 6.58], [0.56, 1.18, 7.79]]}}, "density": {"method": "It's an input.", "g_per_cm3": 2.48}, "pressure": {"method": "The static pressure at that density, in r²SCAN+rVV10 by our DFT code.", "known_error": "It was within 1.5 GPa of VASP's in 19 films. It depends on the quench, and isn't a prediction of a deposited film's stress.", "gpa": 6.5}, "thermal_conductivity": {"method": "Calculated by the harmonic theory of Allen and Feldman, in r²SCAN+rVV10 without spin, by our plane-wave PAW DFT code. That relaxed the cell's atoms again at its volume, to 0.003 eV/Å, and found its force constants by perturbation theory, at 500 eV and the k-point (¼, ¼, ¼). They were interpolated to 4×4×4 wavevectors, with the long-ranged forces of the Born charges. A mode's diffusivity sums its couplings to the others by the heat flux, and we gave that sum's delta function a Gaussian's standard deviation of 2.2 meV, which is four spacings of the lower half of the modes. The modes have Bose–Einstein statistics, and the structure is frozen at every temperature. Anharmonicity, the long free paths of sound waves, any electrons' heat and a film's interfaces are left out.", "known_error": "It failed its check, and can read far too low. For 17 films of silicon nitride, silicon and carbon at room temperature, it gave a median 0.7 of the measured value, and 0.4 to 1.0 for eight in ten. It told them apart no better than one constant does. Hydrogenated silicon came out at a third of the measured value, and a bulk diamond-like carbon at under a tenth. Three carbon films read 0.8 to 1.5 at room temperature, and 0.4 to 0.9 at 100 K.", "cautions": ["Some of these results are doubtful; see the notes after them."], "at_300_k_w_per_m_k": 1.73, "along_x_y_and_z_at_300_k_w_per_m_k": [1.93, 1.72, 1.52], "by_temperature_w_per_m_k": {"100 K": 0.478, "150 K": 0.861, "200 K": 1.21, "250 K": 1.5, "300 K": 1.73, "400 K": 2.04, "500 K": 2.24, "600 K": 2.37}, "notes_on_the_results": {"cautions": ["In this cell, halving or doubling the Gaussian changes the value at 300 K by 10%.", "In this cell, halving or doubling the Gaussian changes the value at 100 K by 29%."]}}, "dielectric_response": {"method": "Perturbation theory in r²SCAN+rVV10 by our DFT code, on a shifted 2×2×2 mesh, with the ions' part from the harmonic modes at Γ. One soft mode can dominate that part in a cell.", "known_error": "These weren't checked against measurements, and defect levels in a quenched cell's gap can inflate them. In 16 cells the electronic constant was a median 7% above that of a method in VASP, and the static one 11%. In this cell, the program warned that the k-points may be too few for this response.", "electronic_dielectric_constant": 15.9, "static_dielectric_constant": 22.0, "mean_born_charges_e": {"B": 0.81, "C": -1.04, "H": 0.01}}, "run_times": ["r²SCAN+rVV10 relaxation, perturbation theory with a field and Allen–Feldman sums in our DFT code (115 atoms): 396 s on 16 vCPUs (AMD EPYC)."]}